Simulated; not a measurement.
{"formula": "Bi25FeO39", "space_group": "R3", "property": "relaxed structure and formation energy", "method": {"name": "r²SCAN+U (U = 2.5 eV on Fe)", "program": "dft", "known_error": "On oxides and halides with a U in our tests, it missed measured formation enthalpies by 0.03 eV per atom and volumes by 1% on average. Its competing phases and elements may have used any of our builds. Put on one zero, their energies agreed within 0.13 meV per atom in nine of ten, but about one magnetic run in fifty ended in another state."}, "notes": ["A learned potential took the relaxation's first steps, and DFT finished it. No distortion of lower symmetry was looked for, except any that an order of spins or orbitals brings, so the crystal may be unstable against one.", "The values with spin–orbit coupling rest on a further run, with no atom moved and the spins started along c. All the others leave it out. In our tests on four compounds of Pb, formation energies lay 0.12 eV per atom below measured enthalpies on average without the coupling, and 0.03 below with it.", "The hull is built from a list of measured and predicted phases of these elements, in the same method. Most of those were relaxed by a learned potential and then loosely by DFT, which in a few left the potential's cell as it was.", "The energies of the metals with a U, and of O₂, F₂ and Cl₂, each have a shift that is fitted to measured formation enthalpies.", "A label such as Bi1 counts that element's sites, in the structure's order.", "The formation energy is relative to rhombohedral Bi, Fe's fitted energy and O₂'s fitted energy.", "In our tests on oxides, the gap in r²SCAN with a U missed measured ones by 0.5 eV on average, and was about as often too wide as too narrow.", "With spin–orbit coupling a gap in r²SCAN+U is usually too narrow, so it needn't be nearer the real one than the gap without.", "r²SCAN+U can choose the wrong magnetic order, or give one to a crystal that really has none."], "caution": "Some of these results are doubtful; see the notes after them.", "values": {"formation_energy_eV_per_atom": -1.378, "energy_above_hull_meV_per_atom": 7, "band_gap_eV": 2.69, "density_g_per_cm3": 9.13, "volume_Å3_per_atom": 16.52, "magnetic_order": "ferromagnetic", "kind_of_order_is_decided_in_this_method": false, "net_moment_μB_per_formula_unit": 5.0, "formation_energy_with_spin_orbit_eV_per_atom": -1.216, "band_gap_with_spin_orbit_eV": 2.44, "dimensions_of_bonding": 3, "is_polar": true, "nearest_neighbours_Å": {"Fe–O": 1.89, "Bi–O": 2.06}, "neighbours": {"Bi1": "3 O at 2.08 Å [BiO₃ trigonal pyramid]", "Bi2, Bi5 and Bi7": "5 O at 2.06 to 2.77 Å [more O from 3.10 Å]", "Bi3 and Bi4": "5 O (4 at 2.08 to 2.49 and 1 at 2.74 to 2.87 Å) [more O from 3.04 Å]", "Bi6": "5 O (4 at 2.07 to 2.43 and 1 at 2.74 Å) [2 more O at 3.18 to 3.23 Å]", "Bi8": "4 O at 2.06 to 2.40 Å [BiO₄, all to one side, with angles of 76 to 164°]", "Bi9": "5 O (3 at 2.08 to 2.27 and 2 at 2.58 to 2.62 Å) [1 more O at 3.11 Å]", "Fe": "4 O (1 at 1.89 and 3 at 1.91 Å) [FeO₄ tetrahedron, angles 106 to 113°]", "O1, O3 and O14": "3 Bi at 2.21 to 2.26 Å", "O2": "1 Fe at 1.89 Å and 3 Bi at 2.58 Å", "O4, O5, O6, O8 and O9": "3 Bi (2 at 2.06 to 2.27 and 1 at 2.62 to 2.74 Å, the nearest two 119 to 124° apart)", "O7 and O12": "3 Bi at 2.08 to 2.53 Å", "O10": "4 Bi (1 at 2.08 and 3 at 2.43 to 2.77 Å)", "O11": "1 Fe at 1.91 Å and 3 Bi (1 at 2.36, 1 at 2.47 and 1 at 2.87 Å)", "O13": "3 Bi (1 at 2.06, 1 at 2.37 and 1 at 2.49 Å)", "O15": "3 Bi (1 at 2.19, 1 at 2.27 and 1 at 2.30 Å)"}, "shortest_distances_of_other_pairs_Å": {"Bi–Fe": 3.55, "Bi–Bi": 3.56}, "lowest_mixture_of_other_formulas": [{"formula": "Bi2O3", "space_group": "P2_1/c", "share_of_atoms": 0.962, "formation_energy_eV_per_atom": -1.373, "structure_is_from": "the Materials Project"}, {"formula": "Fe2O3", "space_group": "R-3c", "share_of_atoms": 0.038, "formation_energy_eV_per_atom": -1.703, "structure_is_from": "the Materials Project"}], "energy_above_that_mixture_meV_per_atom": 7}, "measured": ["Measured on Bi25FeO39 (I23): formation enthalpy -7701 kJ/mol (298.15 K, solution calorimetry).", "Measured on Bi25FeO39 (I23): formation enthalpy -7701 kJ/mol, or -1.228 eV/atom (298.15 K, solution calorimetry)."], "structure": {"cell": {"a": 14.561, "c": 17.54}, "sites": [["Bi", "3a", 0, 0, 0], ["Bi", "9b", 0.0084, 0.8551, 0.1896], ["Bi", "9b", 0.0155, 0.8599, 0.6834], ["Bi", "9b", 0.038, 0.7694, 0.4642], ["Bi", "9b", 0.0394, 0.768, 0.9648], ["Bi", "9b", 0.1174, 0.3996, 0.7286], ["Bi", "9b", 0.1194, 0.3915, 0.2329], ["Bi", "9b", 0.1655, 0.4795, 0.5186], ["Bi", "9b", 0.1743, 0.0192, 0.3621], ["Fe", "3a", 0, 0, 0.5227], ["O", "3a", 0, 0, 0.215], ["O", "3a", 0, 0, 0.4151], ["O", "3a", 0, 0, 0.7155], ["O", "9b", 0.007, 0.3867, 0.1555], ["O", "9b", 0.0384, 0.6926, 0.7293], ["O", "9b", 0.0409, 0.6936, 0.2299], ["O", "9b", 0.0482, 0.2172, 0.7246], ["O", "9b", 0.0494, 0.3319, 0.9863], ["O", "9b", 0.0491, 0.2131, 0.2226], ["O", "9b", 0.0657, 0.1417, 0.06], ["O", "9b", 0.0576, 0.1389, 0.5645], ["O", "9b", 0.174, 0.7078, 0.9776], ["O", "9b", 0.1744, 0.7141, 0.4743], ["O", "9b", 0.2049, 0.4099, 0.1251], ["O", "9b", 0.2095, 0.7895, 0.6258]], "relaxed_in": "r²SCAN+U (U = 2.5 eV on Fe)", "before_relaxation": {"source": "a calculated one from the Materials Project", "space_group": "R3", "cell": {"a": 14.631, "c": 17.843}, "sites": [["Bi", "3a", 0, 0, 0], ["Bi", "9b", 0.0088, 0.8527, 0.1853], ["Bi", "9b", 0.0092, 0.8534, 0.6844], ["Bi", "9b", 0.0361, 0.7741, 0.4662], ["Bi", "9b", 0.0408, 0.7663, 0.9652], ["Bi", "9b", 0.1153, 0.3943, 0.725], ["Bi", "9b", 0.1172, 0.394, 0.2283], ["Bi", "9b", 0.1677, 0.4842, 0.5173], ["Bi", "9b", 0.1701, 0.0157, 0.3564], ["Fe", "3a", 0, 0, 0.5172], ["O", "3a", 0, 0, 0.2078], ["O", "3a", 0, 0, 0.4089], ["O", "3a", 0, 0, 0.7087], ["O", "9b", 0.0029, 0.3832, 0.1486], ["O", "9b", 0.0383, 0.6978, 0.7274], ["O", "9b", 0.0436, 0.7005, 0.2277], ["O", "9b", 0.0461, 0.2135, 0.7204], ["O", "9b", 0.0461, 0.3344, 0.981], ["O", "9b", 0.0491, 0.2155, 0.2209], ["O", "9b", 0.07, 0.1452, 0.0575], ["O", "9b", 0.0714, 0.1434, 0.5536], ["O", "9b", 0.1737, 0.7058, 0.9746], ["O", "9b", 0.1775, 0.7066, 0.4736], ["O", "9b", 0.2045, 0.4115, 0.1203], ["O", "9b", 0.2092, 0.7894, 0.6211]]}}, "notes_on_the_results": {"notes": ["Through its 3 to 5 O, each Bi shares an edge with 0 to 1 Bi, and corners with 6 to 9 Bi (Bi–O–Bi 101 to 124°) and 0 to 1 Fe. Through its 4 O, Fe shares corners with 12 Bi.", "No other structure of this formula was found to lie lower.", "The magnetic order is undecided, since the lowest states are too close to rank with confidence. The spins lie 10.2 Å or more apart and hardly couple, so they would be paramagnetic at all but the lowest temperatures.", "Occupations of the d shells' natural orbitals, out of 1 for each spin, with U = 2.5 eV on Fe: Fe, majority 1.00 × 2, 0.99 × 3 and minority 0.22 × 2, 0.21, 0.12 × 2.", "Whether the band gap is direct is left open, since the calculated cell is nearly 2 copies of a smaller one, whose bands it folds together.", "Its band edges weren't searched for again with spin–orbit coupling, so its gap with that may be too wide."]}, "run_times": {"relaxation_and_ground_state": ["The learned potential PET-OMat, first guess at the structure, which DFT may not use (65 atoms): 18 s on 4 vCPUs (AMD EPYC).", "r²SCAN+U single point, 10 runs: from 18 s (65 atoms, 16 k-points, spin-polarised, light settings) to 2.4 min (130 atoms, 3×3×3 k-mesh, spin-polarised) on 16 vCPUs (AMD EPYC), summing to 9.2 min.", "r²SCAN+U relaxation (65 atoms, 3×3×3 k-mesh, spin-polarised, 7 steps): 2.4 min on 16 vCPUs (AMD EPYC).", "r²SCAN+U single point with band energies, 5 runs (65 atoms, spin-polarised): from 53 s (2×2×2 k-mesh, bands at 11 k-points) to 3.5 min (54 k-points, bands at 29 k-points) on 16 vCPUs (AMD EPYC), summing to 10 min.", "r²SCAN+U+SOC single point with band energies (65 atoms, 2×2×2 k-mesh, bands at 11 k-points): 2.9 min on 16 vCPUs (AMD EPYC).", "Together these used 6.6 vCPU-hours."]}}